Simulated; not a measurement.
{"formula": "CaP4", "space_group": "P2_1/c", "property": "surface energy and band edges", "of": {"face": "(0 0 1)", "terminations": ["half a plane of P, with Ca at 0.79 Å beneath it as cut", "half a plane of P, with P at 1.07 Å and P at 1.22 Å beneath it as cut"]}, "method": {"name": "r²SCAN on a slab, with HSE06 for the band edges that are marked so", "program": "dft", "known_error": "In our tests on ten faces, ionisation energies were on average 0.4 eV off in HSE06 and 0.8 in r²SCAN, and up to 1.1 and 1.7 too low (MgO), and seven faces' affinities 0.3 and 0.4 eV off on average, and up to 0.9 and 1.2; the surface energy is untested."}, "notes": ["The band edges given are the crystal's own.", "Broken P–P bonds may be left dangling, and a face that rebonds can have a far lower energy and other band edges.", "The surface stress is rough: in our test on one face of a metal, it went from 0.8 to 1.9 N/m with the mesh and the thickness.", "The cut leaves half of one plane on each side, and a face that ends in a whole plane can have very different values.", "The cut breaks 8.3 Ca–P (2.87 to 3.15 Å) and 5.0 P–P (2.17 to 2.29 Å) bonds per nm², for the two new faces together.", "The slab's two sides differ, so its energy and stress are their means, and any pair of numbers is in the order of the terminations.", "The slab is bare and stoichiometric. A learned potential (PET-OMat) chose its cut and starting positions, from which r²SCAN relaxed it, with its middle held. A reconstruction may have been missed."], "caution": "Some of these results are doubtful; see the notes after them.", "structure": {"cell": {"a": 5.722, "b": 5.239, "c": 7.814, "beta": 98.23}, "sites": [["Ca", "2a", 0, 0, 0], ["P", "4e", 0.2876, 0.2052, 0.7595], ["P", "4e", 0.4043, 0.5961, 0.1016]], "relaxed_in": "r²SCAN", "starting_structure": "a calculated one from the Alexandria database", "slab": {"atoms": 60, "thickness_A": 23.2, "surface_cell": {"a": 5.72, "b": 10.48, "gamma": 90.0}}}, "values": {"mean_surface_energy_J_per_m2": 0.84, "ionisation_energy_eV": [3.61, 5.26], "electron_affinity_eV": [3.03, 4.67], "ionisation_energy_hse06_eV": [3.94, 5.51], "electron_affinity_hse06_eV": [2.85, 4.42], "work_function_eV": [3.61, 5.26], "mean_tensile_surface_stress_averaged_over_directions_N_per_m": 0.3, "outer_atoms_move_out_from_slab_middle_A": [{"P": -0.05}, {"P": -0.98}]}, "ground_state": {"method": "r²SCAN", "program": "dft", "energy_above_hull_meV_per_atom": 12, "magnetic_order": "none"}, "notes_on_the_results": {"notes": ["Relaxing forms new P–P bonds of 2.14 Å in place of severed ones.", "It moves P atoms by up to 1.3 Å, so the values are of a face that has rearranged, and may no longer end as it was cut.", "The slab has no gap, because its faces have states of their own or charge passes between them. Moments or a larger reconstruction could open a gap and lower the energy.", "HSE06 was run on a mesh that is coarse for a slab with no gap, so its band edges are less sure.", "Another cut of this face gives 0.78 J/m², as the mean of its two sides.", "Another cut of this face gives 0.88 J/m².", "The remaining notes are on the crystal's structure and ground state.", "At its size, the gap in r²SCAN is typically 20 to 40% too narrow, by our tests, and can be under half the real one."]}, "run_times": {"this_property": ["The learned potential PET-OMat, first guess at the structure, which DFT may not use (10 atoms): 13 s on 4 vCPUs (AMD EPYC).", "The learned potential PET-OMat, screening and relaxations of candidate slabs, 3 runs (at most 128 atoms): from 55 s (1 face) to 5.1 min (12 faces) on 16 vCPUs (AMD EPYC), summing to 7.5 min.", "r²SCAN relaxation in a fixed cell, 12 runs (cell with vacuum): from 20 s (30 atoms, 21 k-points, 5 steps) to 2.5 min (40 atoms, 28 k-points, 5 steps) on 16 vCPUs, summing to 11 min.", "r²SCAN single point, 22 runs: from 6 s (20 atoms, 75 k-points) to 2.5 min (60 atoms, 60 k-points, cell with vacuum) on 16 vCPUs, summing to 14 min.", "r²SCAN single point, 4 runs: from 12 s (10 atoms, 144 k-points) to 33 s (30 atoms, 8 k-points, cell with vacuum) on 4 vCPUs (AMD EPYC), summing to 83 s.", "HSE06 single point with band energies (10 atoms, 75 k-points, bands at 3 k-points): 17 s on 16 vCPUs (AMD EPYC).", "r²SCAN single point with band energies, 2 runs (10 atoms, bands at 1 k-point): 8 s (75 k-points) and 9 s (80 k-points) on 4 vCPUs (AMD EPYC).", "r²SCAN single point with band energies, 3 runs (cell with vacuum): from 52 s (40 atoms, 24 k-points, bands at 22 k-points) to 67 s (30 atoms, 30 k-points, bands at 38 k-points) on 16 vCPUs (AMD EPYC), summing to 2.9 min.", "HSE06 single point, 5 runs (cell with vacuum): from 31 s (20 atoms, 12 k-points) to 1.9 min (40 atoms, 8 k-points) on 16 vCPUs (AMD EPYC), summing to 5.4 min.", "Together these used 11 vCPU-hours.", "These runs were for 5 cuts of its faces together."]}}